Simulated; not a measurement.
{"formula": "Sr2Mg3InSn4", "space_group": "P-4m2", "property": "plasma frequency and Fermi velocity", "method": {"name": "r²SCAN", "program": "The DFT code and BoltzTraP2 26.3.1", "known_error": "In our tests on 28 metals, its plasma frequencies missed the measured ones by 13% in the median and were mostly too high, most of all in the magnets Fe and FeSn, at 1.7 and 2.6 times the measured."}, "notes": ["BoltzTraP2 interpolated the bands from 3200 irreducible k-points. The sums over the Fermi surface are at 300 K, without spin–orbit coupling. The plasma frequency is Drude's, unscreened. All electrons are taken to have one mean free path λ, which isn't calculated. Correlations that make electrons heavier are left out."], "structure": {"cell": {"a": 4.906, "c": 11.874}, "sites": [["Sr", "2g", 0, 0.5, 0.2651], ["Mg", "1a", 0, 0, 0], ["Mg", "2g", 0, 0.5, 0.627], ["In", "1b", 0.5, 0.5, 0], ["Sn", "1c", 0.5, 0.5, 0.5], ["Sn", "1d", 0, 0, 0.5], ["Sn", "2g", 0, 0.5, 0.8602]], "relaxed_in": "r²SCAN", "starting_structure": "a calculated one from the Alexandria database"}, "values": {"plasma_frequency_eV": 4.3, "rms_fermi_velocity_1e5_m_per_s": 10.3, "resistivity_times_mean_free_path_1e-16_ohm_m2": 31.6, "lowest_plasma_frequency_eV": 0.51, "highest_plasma_frequency_eV": 5.25, "resistivity_times_mean_free_path_along_best_axis_1e-16_ohm_m2": 21.3, "resistivity_times_mean_free_path_along_worst_axis_1e-16_ohm_m2": 796}, "ground_state": {"method": "r²SCAN", "program": "dft", "energy_above_hull_meV_per_atom": 46, "magnetic_order": "none"}, "notes_on_the_results": {"notes": ["The plasma frequency is 5.25 eV in the ab plane and 0.51 along c, with a root mean square of 4.30. On their own k-mesh, these sums have 0.19 states per eV and atom at the Fermi level.", "The resistivity times λ is 21.3 × 10⁻¹⁶ Ω m² in the ab plane and 796 along c, with a harmonic mean of 31.6."]}, "run_times": {"this_property": ["r²SCAN single point with band energies (10 atoms, 192 k-points, bands at 40 k-points): 26 s on 4 vCPUs (AMD EPYC).", "r²SCAN single point with band energies, 11 runs (10 atoms, 192 k-points): from 9 s (bands at 192 k-points) to 84 s (bands at 1,600 k-points) on 16 vCPUs (AMD EPYC), summing to 5.9 min.", "BoltzTraP2, band interpolation and Boltzmann transport, 5 runs (10 atoms, 5 bands): from 5 s (40 irreducible k-points) to 14 s (1,176 irreducible k-points) on 4 vCPUs (AMD EPYC), summing to 40 s.", "BoltzTraP2, band interpolation and Boltzmann transport (10 atoms, 5 bands, 3,200 irreducible k-points): 50 s on 32 vCPUs (Intel Xeon).", "Together these used 2.1 vCPU-hours."]}}